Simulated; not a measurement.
{"series": "Guests on As's site in As2Se3 (P2_1/c)", "what_changes": "the guest", "about": "These values are gathered from the members' own records, and the series may have further members that aren't given here. A pair of members is compared in the methods that have both. The methods disagree on it if two put it in opposite orders, each by more than any stated margin, and it's otherwise too close to tell if one is within that margin. Signs are counted likewise. A percentage is null where the mean size is within the margin. Agreement between methods doesn't show that they're right.", "quantities": [{"quantity": "the donor level, at which it stops being positive, in eV below the conduction-band bottom", "methods_and_checks": ["Each member is one guest atom in a supercell at one k-point, corrected for the cell's size, and usually by a larger cell in r²SCAN, which in narrow gaps has four. With VASP its structures were searched for in PBEsol and relaxed in r²SCAN, with rVV10 where that is named. The hybrids HSE06 and DD-RSH-CAM, in our DFT code, start mainly from those and from each other's, and r²SCAN's levels are set against HSE06's band edges, so the three aren't independent. Spin–orbit coupling is left out. Where an element has several sites, members may be on different ones. A value that isn't settled is left out, and the members' own records have further doubts. On 104 measured levels r²SCAN was 14% of the gap off on average, which passed our mark. It missed on 3d metals on a site and in Ge. On 105 measured levels HSE06 was 13% of the gap off on average, which passed our mark. It missed on 3d metals on a site, on interstitials and in Ge. On 98 measured levels DD-RSH-CAM was 16% of the gap off on average, which passed our mark. It missed on 3d metals on a site, on interstitials, in Ge, on single acceptors, on interstitial hydrogen and on 3d metals. The tests of the method as it's run here weren't blind: the calculation, and our rules for which values count, were refined after results on those cases had been seen, though nothing was fitted to them. In earlier blind tests against measurement, all three passed our mark on hydrogen and missed it on single donors, and r²SCAN passed it on 3d metals and missed it on single acceptors. A level in the gap is never negative, so the tally of signs says nothing here."], "members": [{"member": "Li", "note": "It is (+2/0) in each method.", "r²SCAN+rVV10": 1.51, "HSE06": 1.5, "DD-RSH-CAM": 1.55}, {"member": "Be", "note": "It is (+1/−1) in HSE06 and DD-RSH-CAM.", "r²SCAN+rVV10": 1.68, "HSE06": 1.53, "DD-RSH-CAM": 1.59}, {"member": "B", "note": "None is counted, though there may be one, in each method."}, {"member": "C", "r²SCAN+rVV10": 1.43, "HSE06": 1.46, "DD-RSH-CAM": 1.52}, {"member": "Na", "note": "It is (+2/0) in HSE06 and DD-RSH-CAM.", "r²SCAN+rVV10": 1.55, "HSE06": 1.51, "DD-RSH-CAM": 1.56}, {"member": "Mg", "note": "It is (+1/−1) in each method.", "r²SCAN+rVV10": 1.45, "HSE06": 1.36, "DD-RSH-CAM": 1.42}, {"member": "Al", "note": "None is counted, though there may be one, in each method."}, {"member": "Si", "note": "It is (+1/−1) in HSE06 and DD-RSH-CAM.", "r²SCAN+rVV10": 0.86, "HSE06": 0.78, "DD-RSH-CAM": 0.84}, {"member": "P", "note": "None was found in each method."}, {"member": "K", "note": "None is counted, though there may be one, in each method."}, {"member": "Ca", "note": "It is (+1/−1) in each method.", "r²SCAN+rVV10": 1.24, "HSE06": 1.13, "DD-RSH-CAM": 1.19}, {"member": "Sc", "note": "It is (+2/0) in each method.", "r²SCAN+rVV10": 1.81, "HSE06": 1.77, "DD-RSH-CAM": 1.83}, {"member": "V", "r²SCAN+rVV10": 1.44, "HSE06": 1.78, "DD-RSH-CAM": 1.98}, {"member": "Cr", "r²SCAN+rVV10": 1.84, "HSE06": 1.99, "DD-RSH-CAM": 2.02}, {"member": "Co", "note": "It is (+2/0) in HSE06 and DD-RSH-CAM.", "r²SCAN+rVV10": 1.77, "HSE06": 1.76, "DD-RSH-CAM": 1.76}, {"member": "Ni", "r²SCAN+rVV10": 1.77, "HSE06": 1.92, "DD-RSH-CAM": 1.89}, {"member": "Cu", "note": "It is (+2/0) in r²SCAN+rVV10. It is (+2/−1) in HSE06 and DD-RSH-CAM.", "r²SCAN+rVV10": 1.6, "HSE06": 1.44, "DD-RSH-CAM": 1.56}, {"member": "Zn", "note": "It is (+1/−1) in each method.", "r²SCAN+rVV10": 1.55, "HSE06": 1.45, "DD-RSH-CAM": 1.5}, {"member": "Ga", "note": "None is counted, though there may be one, in each method."}, {"member": "Ge", "note": "It is (+1/−1) in HSE06 and DD-RSH-CAM.", "r²SCAN+rVV10": 1.27, "HSE06": 1.21, "DD-RSH-CAM": 1.25}, {"member": "Sr", "note": "It is (+1/−1) in each method.", "r²SCAN+rVV10": 1.21, "HSE06": 1.1, "DD-RSH-CAM": 1.15}, {"member": "Y", "note": "It is (+2/0) in r²SCAN+rVV10. It isn't settled in HSE06 and DD-RSH-CAM.", "r²SCAN+rVV10": 1.67}, {"member": "Nb", "r²SCAN+rVV10": 1.11, "HSE06": 1.16, "DD-RSH-CAM": 1.28}, {"member": "Mo", "r²SCAN+rVV10": 1.37, "HSE06": 1.51, "DD-RSH-CAM": 1.71}, {"member": "Rh", "note": "It is (+2/0) in HSE06 and DD-RSH-CAM. It rests on a trapped carrier's orbital in r²SCAN+rVV10.", "r²SCAN+rVV10": 1.77, "HSE06": 1.95, "DD-RSH-CAM": 2.0}, {"member": "Pd", "r²SCAN+rVV10": 1.62, "HSE06": 1.6, "DD-RSH-CAM": 1.64}, {"member": "Ag", "note": "It is (+2/0) in each method.", "r²SCAN+rVV10": 1.48, "HSE06": 1.48, "DD-RSH-CAM": 1.53}, {"member": "Cd", "note": "It is (+1/−1) in each method.", "r²SCAN+rVV10": 1.42, "HSE06": 1.35, "DD-RSH-CAM": 1.39}, {"member": "In", "note": "None is counted, though there may be one, in each method."}, {"member": "Sn", "r²SCAN+rVV10": 1.37, "HSE06": 1.3, "DD-RSH-CAM": 1.35}, {"member": "Sb", "note": "None was found in each method."}, {"member": "Ba", "note": "It is (+1/−1) in each method.", "r²SCAN+rVV10": 1.15, "HSE06": 1.08, "DD-RSH-CAM": 1.13}, {"member": "La", "note": "It is (+2/0) in r²SCAN+rVV10. It isn't settled in HSE06 and DD-RSH-CAM.", "r²SCAN+rVV10": 1.64}, {"member": "Gd", "note": "It is (+2/0) in r²SCAN+rVV10. It isn't settled in HSE06 and DD-RSH-CAM. Its 4f electrons are held in the core.", "r²SCAN+rVV10": 1.66}, {"member": "Er", "note": "It is (+2/0) in r²SCAN+rVV10. It isn't settled in HSE06 and DD-RSH-CAM. Its 4f electrons are held in the core.", "r²SCAN+rVV10": 1.69}, {"member": "Hf", "r²SCAN+rVV10": 0.73, "HSE06": 0.63, "DD-RSH-CAM": 0.68}, {"member": "W", "note": "It is (+2/0) in r²SCAN+rVV10.", "r²SCAN+rVV10": 1.37, "HSE06": 1.32, "DD-RSH-CAM": 1.29}, {"member": "Re", "r²SCAN+rVV10": 1.32, "HSE06": 1.28, "DD-RSH-CAM": 1.17}, {"member": "Ir", "note": "It rests on a trapped carrier's orbital in r²SCAN+rVV10.", "r²SCAN+rVV10": 1.72, "HSE06": 1.83, "DD-RSH-CAM": 1.89}, {"member": "Pt", "r²SCAN+rVV10": 1.46, "HSE06": 1.48, "DD-RSH-CAM": 1.57}, {"member": "Au", "note": "It is (+2/0) in HSE06 and DD-RSH-CAM.", "r²SCAN+rVV10": 1.67, "HSE06": 1.56, "DD-RSH-CAM": 1.56}, {"member": "Pb", "note": "It is (+1/−1) in each method.", "r²SCAN+rVV10": 1.55, "HSE06": 1.48, "DD-RSH-CAM": 1.54}, {"member": "Bi", "note": "None was found in r²SCAN+rVV10 and HSE06. It isn't settled in DD-RSH-CAM."}], "agreement": {"margin": 0.05, "all methods": {"on_each_member's_sign": {"agree": 31, "disagree": 0}, "on_each_pair's_order": {"agree": 343, "disagree": 32, "too_close_to_tell": 90}}, "HSE06 against r²SCAN+rVV10": {"on_each_member's_sign": {"agree": 31, "disagree": 0}, "on_each_pair's_order": {"agree": 361, "disagree": 15, "too_close_to_tell": 89}, "mean_difference": -0.0126, "mean_absolute_difference_as_percent_of_the_mean_size": 6.1, "mean_absolute_difference_in_changes_between_members_as_percent_of_their_mean_size": 40.4}, "DD-RSH-CAM against r²SCAN+rVV10": {"on_each_member's_sign": {"agree": 31, "disagree": 0}, "on_each_pair's_order": {"agree": 346, "disagree": 29, "too_close_to_tell": 90}, "mean_difference": 0.0403, "mean_absolute_difference_as_percent_of_the_mean_size": 6.5, "mean_absolute_difference_in_changes_between_members_as_percent_of_their_mean_size": 49.0}}}, {"quantity": "the acceptor level, at which it turns negative, in eV above the valence-band top", "methods_and_checks": ["Each member is one guest atom in a supercell at one k-point, corrected for the cell's size, and usually by a larger cell in r²SCAN, which in narrow gaps has four. With VASP its structures were searched for in PBEsol and relaxed in r²SCAN, with rVV10 where that is named. The hybrids HSE06 and DD-RSH-CAM, in our DFT code, start mainly from those and from each other's, and r²SCAN's levels are set against HSE06's band edges, so the three aren't independent. Spin–orbit coupling is left out. Where an element has several sites, members may be on different ones. A value that isn't settled is left out, and the members' own records have further doubts. On 104 measured levels r²SCAN was 14% of the gap off on average, which passed our mark. It missed on 3d metals on a site and in Ge. On 105 measured levels HSE06 was 13% of the gap off on average, which passed our mark. It missed on 3d metals on a site, on interstitials and in Ge. On 98 measured levels DD-RSH-CAM was 16% of the gap off on average, which passed our mark. It missed on 3d metals on a site, on interstitials, in Ge, on single acceptors, on interstitial hydrogen and on 3d metals. The tests of the method as it's run here weren't blind: the calculation, and our rules for which values count, were refined after results on those cases had been seen, though nothing was fitted to them. In earlier blind tests against measurement, all three passed our mark on hydrogen and missed it on single donors, and r²SCAN passed it on 3d metals and missed it on single acceptors. A level in the gap is never negative, so the tally of signs says nothing here."], "members": [{"member": "Li", "note": "It is (0/−2) in each method.", "r²SCAN+rVV10": 1.08, "HSE06": 1.23, "DD-RSH-CAM": 1.29}, {"member": "Be", "note": "It is (+1/−1) in HSE06 and DD-RSH-CAM.", "r²SCAN+rVV10": 0.41, "HSE06": 0.51, "DD-RSH-CAM": 0.57}, {"member": "B", "note": "It is (0/−2) in HSE06 and DD-RSH-CAM. None is counted, though there may be one, in r²SCAN+rVV10.", "HSE06": 2.03, "DD-RSH-CAM": 2.11}, {"member": "C", "r²SCAN+rVV10": 1.41, "HSE06": 1.49, "DD-RSH-CAM": 1.59}, {"member": "Na", "note": "It is (0/−2) in each method.", "r²SCAN+rVV10": 1.2, "HSE06": 1.37, "DD-RSH-CAM": 1.43}, {"member": "Mg", "note": "It is (+1/−1) in each method.", "r²SCAN+rVV10": 0.55, "HSE06": 0.68, "DD-RSH-CAM": 0.74}, {"member": "Al", "note": "It is (0/−2) in each method.", "r²SCAN+rVV10": 1.81, "HSE06": 1.88, "DD-RSH-CAM": 1.94}, {"member": "Si", "note": "It is (+1/−1) in HSE06 and DD-RSH-CAM.", "r²SCAN+rVV10": 1.2, "HSE06": 1.26, "DD-RSH-CAM": 1.32}, {"member": "P", "note": "None was found in each method."}, {"member": "K", "note": "It is (0/−2) in each method.", "r²SCAN+rVV10": 1.27, "HSE06": 1.43, "DD-RSH-CAM": 1.49}, {"member": "Ca", "note": "It is (+1/−1) in each method.", "r²SCAN+rVV10": 0.76, "HSE06": 0.91, "DD-RSH-CAM": 0.97}, {"member": "Sc", "note": "It isn't settled in HSE06 and DD-RSH-CAM.", "r²SCAN+rVV10": 1.71}, {"member": "V", "r²SCAN+rVV10": 1.35, "HSE06": 1.29, "DD-RSH-CAM": 1.07}, {"member": "Cr", "r²SCAN+rVV10": 1.41, "HSE06": 1.25, "DD-RSH-CAM": 0.97}, {"member": "Co", "r²SCAN+rVV10": 0.7, "HSE06": 0.43, "DD-RSH-CAM": 0.43}, {"member": "Ni", "r²SCAN+rVV10": 0.73, "HSE06": 0.53, "DD-RSH-CAM": 0.51}, {"member": "Cu", "note": "It is (+2/−1) in HSE06 and DD-RSH-CAM. It isn't settled in r²SCAN+rVV10.", "HSE06": 0.6, "DD-RSH-CAM": 0.6}, {"member": "Zn", "note": "It is (+1/−1) in each method.", "r²SCAN+rVV10": 0.45, "HSE06": 0.58, "DD-RSH-CAM": 0.65}, {"member": "Ga", "note": "It is (0/−2) in r²SCAN+rVV10 and DD-RSH-CAM. None is counted, though there may be one, in HSE06.", "r²SCAN+rVV10": 1.92, "DD-RSH-CAM": 2.15}, {"member": "Ge", "note": "It is (+1/−1) in HSE06 and DD-RSH-CAM.", "r²SCAN+rVV10": 0.76, "HSE06": 0.83, "DD-RSH-CAM": 0.91}, {"member": "Sr", "note": "It is (+1/−1) in each method.", "r²SCAN+rVV10": 0.79, "HSE06": 0.94, "DD-RSH-CAM": 1.0}, {"member": "Y", "note": "None is counted, though there may be one, in r²SCAN+rVV10. It isn't settled in HSE06 and DD-RSH-CAM."}, {"member": "Nb", "note": "It is (0/−2) in DD-RSH-CAM.", "r²SCAN+rVV10": 1.26, "HSE06": 1.43, "DD-RSH-CAM": 1.59}, {"member": "Mo", "r²SCAN+rVV10": 1.55, "HSE06": 1.65, "DD-RSH-CAM": 1.86}, {"member": "Rh", "r²SCAN+rVV10": 1.43, "HSE06": 1.49, "DD-RSH-CAM": 1.45}, {"member": "Pd", "r²SCAN+rVV10": 1.06, "HSE06": 1.02, "DD-RSH-CAM": 1.03}, {"member": "Ag", "note": "It is (0/−2) in HSE06 and DD-RSH-CAM.", "r²SCAN+rVV10": 1.02, "HSE06": 1.28, "DD-RSH-CAM": 1.35}, {"member": "Cd", "note": "It is (+1/−1) in each method.", "r²SCAN+rVV10": 0.57, "HSE06": 0.69, "DD-RSH-CAM": 0.76}, {"member": "In", "r²SCAN+rVV10": 1.73, "HSE06": 1.91, "DD-RSH-CAM": 1.97}, {"member": "Sn", "r²SCAN+rVV10": 0.82, "HSE06": 0.84, "DD-RSH-CAM": 0.92}, {"member": "Sb", "note": "None was found in each method."}, {"member": "Ba", "note": "It is (+1/−1) in each method.", "r²SCAN+rVV10": 0.84, "HSE06": 0.96, "DD-RSH-CAM": 1.02}, {"member": "La", "note": "None is counted, though there may be one, in r²SCAN+rVV10. It isn't settled in HSE06 and DD-RSH-CAM."}, {"member": "Gd", "note": "None is counted, though there may be one, in r²SCAN+rVV10. It isn't settled in HSE06 and DD-RSH-CAM. Its 4f electrons are held in the core."}, {"member": "Er", "note": "None is counted, though there may be one, in r²SCAN+rVV10. It isn't settled in HSE06 and DD-RSH-CAM. Its 4f electrons are held in the core."}, {"member": "Hf", "note": "It isn't settled in r²SCAN+rVV10.", "HSE06": 1.62, "DD-RSH-CAM": 1.68}, {"member": "W", "r²SCAN+rVV10": 1.38, "HSE06": 1.43, "DD-RSH-CAM": 1.5}, {"member": "Re", "r²SCAN+rVV10": 1.26, "HSE06": 1.31, "DD-RSH-CAM": 1.35}, {"member": "Ir", "note": "It is (0/−2) in each method.", "r²SCAN+rVV10": 1.36, "HSE06": 1.49, "DD-RSH-CAM": 1.58}, {"member": "Pt", "r²SCAN+rVV10": 1.24, "HSE06": 1.24, "DD-RSH-CAM": 1.28}, {"member": "Au", "r²SCAN+rVV10": 0.84, "HSE06": 0.82, "DD-RSH-CAM": 0.84}, {"member": "Pb", "note": "It is (+1/−1) in each method.", "r²SCAN+rVV10": 0.45, "HSE06": 0.55, "DD-RSH-CAM": 0.62}, {"member": "Bi", "note": "None was found in r²SCAN+rVV10 and HSE06. It isn't settled in DD-RSH-CAM."}], "agreement": {"margin": 0.05, "all methods": {"on_each_member's_sign": {"agree": 35, "disagree": 0}, "on_each_pair's_order": {"agree": 492, "disagree": 37, "too_close_to_tell": 63}}, "HSE06 against DD-RSH-CAM": {"on_each_member's_sign": {"agree": 34, "disagree": 0}, "on_each_pair's_order": {"agree": 504, "disagree": 3, "too_close_to_tell": 54}, "mean_difference": -0.0418, "mean_absolute_difference_as_percent_of_the_mean_size": 6.3, "mean_absolute_difference_in_changes_between_members_as_percent_of_their_mean_size": 14.3}, "r²SCAN+rVV10 against DD-RSH-CAM": {"on_each_member's_sign": {"agree": 32, "disagree": 0}, "on_each_pair's_order": {"agree": 400, "disagree": 36, "too_close_to_tell": 60}, "mean_difference": -0.111, "mean_absolute_difference_as_percent_of_the_mean_size": 15.8, "mean_absolute_difference_in_changes_between_members_as_percent_of_their_mean_size": 35.5}}}, {"quantity": "formation energy from the elements at 0 K, with the Fermi level in mid-gap, in eV", "methods_and_checks": ["The guest comes from its element at 0 K, and any atom that it replaces returns to its own, so no compound limits their chemical potentials. The Fermi level is in the middle of HSE06's gap, and each method has its own lowest charge there. The elements have r²SCAN's structures and magnetic orders in each method, but for weak moments and moves worth under 0.05 eV, and any change that r²SCAN found in a larger supercell is added in each. Unless it's noted otherwise, the r²SCAN and rev-vdW-DF2 values are VASP's, shifted by our DFT code's difference from it on single points in r²SCAN. The HSE06 value comes from the same code and supercells as its levels, with no dispersion forces. The rev-vdW-DF2 value comes from single points in VASP on r²SCAN's structures and spins, at each charge within 0.5 eV of the lowest in r²SCAN. HSE06's and rev-vdW-DF2's formation energies haven't been checked against measurements."], "members": [{"member": "Li", "r²SCAN+rVV10": -0.72, "HSE06": -0.86, "rev-vdW-DF2": -0.62}, {"member": "Be", "r²SCAN+rVV10": -0.53, "HSE06": -0.57, "rev-vdW-DF2": -0.32}, {"member": "B", "r²SCAN+rVV10": 0.65, "HSE06": 0.59, "rev-vdW-DF2": 0.74}, {"member": "C", "r²SCAN+rVV10": 3.16, "HSE06": 3.17, "rev-vdW-DF2": 3.18}, {"member": "Na", "r²SCAN+rVV10": -0.84, "HSE06": -0.82, "rev-vdW-DF2": -0.61}, {"member": "Mg", "r²SCAN+rVV10": -1.55, "HSE06": -1.48, "rev-vdW-DF2": -1.29}, {"member": "Al", "r²SCAN+rVV10": -1.38, "HSE06": -1.48, "rev-vdW-DF2": -1.19}, {"member": "Si", "r²SCAN+rVV10": 0.23, "HSE06": 0.12, "rev-vdW-DF2": 0.22}, {"member": "P", "r²SCAN+rVV10": 0.18, "HSE06": 0.15, "rev-vdW-DF2": 0.21}, {"member": "K", "r²SCAN+rVV10": -1.18, "HSE06": -0.98, "rev-vdW-DF2": -1.04}, {"member": "Ca", "r²SCAN+rVV10": -3.05, "HSE06": -2.74, "rev-vdW-DF2": -2.76}, {"member": "Sc", "r²SCAN+rVV10": -3.3, "rev-vdW-DF2": -2.96}, {"member": "V", "note": "HSE06's value rests on elemental V, and a hybrid is poorly suited to a metal with partly filled d bands.", "r²SCAN+rVV10": -0.84, "HSE06": -1.5, "rev-vdW-DF2": -0.19}, {"member": "Cr", "note": "HSE06's value rests on elemental Cr, and a hybrid is poorly suited to a magnetic metal.", "r²SCAN+rVV10": -0.43, "HSE06": -0.62, "rev-vdW-DF2": 0.1}, {"member": "Co", "note": "The charge in mid-gap is −1 in r²SCAN+rVV10, −1 in HSE06, 0 in rev-vdW-DF2. HSE06's value rests on elemental Co, and a hybrid is poorly suited to a magnetic metal.", "r²SCAN+rVV10": 0.63, "HSE06": -0.35, "rev-vdW-DF2": 1.21}, {"member": "Ni", "note": "The charge in mid-gap is −1 in r²SCAN+rVV10, −1 in HSE06, 0 in rev-vdW-DF2. HSE06's value rests on elemental Ni, and a hybrid is poorly suited to a magnetic metal.", "r²SCAN+rVV10": 0.62, "HSE06": -0.07, "rev-vdW-DF2": 0.98}, {"member": "Cu", "r²SCAN+rVV10": 0.93, "HSE06": 0.82}, {"member": "Zn", "r²SCAN+rVV10": -0.37, "rev-vdW-DF2": -0.15}, {"member": "Ga", "r²SCAN+rVV10": -0.67, "HSE06": -0.78, "rev-vdW-DF2": -0.48}, {"member": "Ge", "r²SCAN+rVV10": 0.21, "HSE06": 0.25, "rev-vdW-DF2": 0.12}, {"member": "Sr", "r²SCAN+rVV10": -3.24, "rev-vdW-DF2": -2.9}, {"member": "Y", "r²SCAN+rVV10": -3.95, "rev-vdW-DF2": -3.52}, {"member": "Nb", "note": "The charge in mid-gap is 0 in r²SCAN+rVV10, 0 in HSE06, +1 in rev-vdW-DF2. HSE06's value rests on elemental Nb, and a hybrid is poorly suited to a metal with partly filled d bands.", "r²SCAN+rVV10": -0.15, "HSE06": -0.26, "rev-vdW-DF2": 0.12}, {"member": "Mo", "note": "HSE06's value rests on elemental Mo, and a hybrid is poorly suited to a metal with partly filled d bands.", "r²SCAN+rVV10": 0.83, "HSE06": 0.64, "rev-vdW-DF2": 1.35}, {"member": "Rh", "note": "HSE06's value rests on elemental Rh, and a hybrid is poorly suited to a metal with partly filled d bands.", "r²SCAN+rVV10": 0.49, "HSE06": 0.0, "rev-vdW-DF2": 0.59}, {"member": "Pd", "note": "HSE06's value rests on elemental Pd, and a hybrid is poorly suited to a metal with partly filled d bands.", "r²SCAN+rVV10": 0.9, "HSE06": 0.66, "rev-vdW-DF2": 0.87}, {"member": "Ag", "r²SCAN+rVV10": 1.26, "HSE06": 0.97, "rev-vdW-DF2": 1.28}, {"member": "Cd", "r²SCAN+rVV10": -0.17, "HSE06": -0.14, "rev-vdW-DF2": 0.1}, {"member": "In", "r²SCAN+rVV10": -0.56, "HSE06": -0.51, "rev-vdW-DF2": -0.24}, {"member": "Sn", "r²SCAN+rVV10": -0.1, "HSE06": 0.04, "rev-vdW-DF2": -0.09}, {"member": "Sb", "r²SCAN+rVV10": -0.27, "HSE06": -0.23, "rev-vdW-DF2": -0.21}, {"member": "Ba", "r²SCAN+rVV10": -3.34, "HSE06": -2.95, "rev-vdW-DF2": -2.98}, {"member": "La", "r²SCAN+rVV10": -4.46, "rev-vdW-DF2": -4.0}, {"member": "Gd", "note": "The 4f electrons of Gd are held in the core, in the metal too, which may move all these values alike by some tenths of an eV. Its 4f electrons are held in the core.", "r²SCAN+rVV10": -3.98, "rev-vdW-DF2": -3.54}, {"member": "Er", "note": "The 4f electrons of Er are held in the core, in the metal too, which may move all these values alike by some tenths of an eV. Its 4f electrons are held in the core.", "r²SCAN+rVV10": -3.76, "rev-vdW-DF2": -3.35}, {"member": "Hf", "note": "HSE06's value rests on elemental Hf, and a hybrid is poorly suited to a metal with partly filled d bands.", "r²SCAN+rVV10": -2.2, "HSE06": -2.24, "rev-vdW-DF2": -1.97}, {"member": "W", "note": "HSE06's value rests on elemental W, and a hybrid is poorly suited to a metal with partly filled d bands.", "r²SCAN+rVV10": 1.77, "HSE06": 1.73, "rev-vdW-DF2": 1.71}, {"member": "Re", "note": "HSE06's value rests on elemental Re, and a hybrid is poorly suited to a metal with partly filled d bands.", "r²SCAN+rVV10": 2.14, "HSE06": 1.96, "rev-vdW-DF2": 2.09}, {"member": "Ir", "note": "HSE06's value rests on elemental Ir, and a hybrid is poorly suited to a metal with partly filled d bands.", "r²SCAN+rVV10": 1.3, "HSE06": 0.86, "rev-vdW-DF2": 1.2}, {"member": "Pt", "note": "HSE06's value rests on elemental Pt, and a hybrid is poorly suited to a metal with partly filled d bands.", "r²SCAN+rVV10": 1.01, "HSE06": 0.74, "rev-vdW-DF2": 1.01}, {"member": "Au", "r²SCAN+rVV10": 1.36, "HSE06": 1.31, "rev-vdW-DF2": 1.46}, {"member": "Pb", "r²SCAN+rVV10": -0.44, "HSE06": -0.24, "rev-vdW-DF2": -0.22}, {"member": "Bi", "r²SCAN+rVV10": -0.39, "HSE06": -0.28, "rev-vdW-DF2": -0.31}], "agreement": {"margin": 0.1, "all methods": {"on_each_member's_sign": {"agree": 36, "disagree": 2, "too_close_to_tell": 5}, "on_each_pair's_order": {"agree": 792, "disagree": 36, "too_close_to_tell": 68}}, "rev-vdW-DF2 against r²SCAN+rVV10": {"on_each_member's_sign": {"agree": 38, "disagree": 1, "too_close_to_tell": 3}, "on_each_pair's_order": {"agree": 794, "disagree": 11, "too_close_to_tell": 56}, "mean_difference": 0.208, "mean_absolute_difference_as_percent_of_the_mean_size": 16.1, "mean_absolute_difference_in_changes_between_members_as_percent_of_their_mean_size": 11.1}, "HSE06 against r²SCAN+rVV10": {"on_each_member's_sign": {"agree": 32, "disagree": 1, "too_close_to_tell": 3}, "on_each_pair's_order": {"agree": 566, "disagree": 17, "too_close_to_tell": 47}, "mean_difference": -0.11, "mean_absolute_difference_as_percent_of_the_mean_size": 19.7, "mean_absolute_difference_in_changes_between_members_as_percent_of_their_mean_size": 19.6}}}, {"quantity": "its charge with the Fermi level in mid-gap", "methods_and_checks": ["Each member is one guest atom in a supercell at one k-point, corrected for the cell's size, and usually by a larger cell in r²SCAN, which in narrow gaps has four. With VASP its structures were searched for in PBEsol and relaxed in r²SCAN, with rVV10 where that is named. The hybrids HSE06 and DD-RSH-CAM, in our DFT code, start mainly from those and from each other's, and r²SCAN's levels are set against HSE06's band edges, so the three aren't independent. Spin–orbit coupling is left out. Where an element has several sites, members may be on different ones. A value that isn't settled is left out, and the members' own records have further doubts. On 104 measured levels r²SCAN was 14% of the gap off on average, which passed our mark. It missed on 3d metals on a site and in Ge. On 105 measured levels HSE06 was 13% of the gap off on average, which passed our mark. It missed on 3d metals on a site, on interstitials and in Ge. On 98 measured levels DD-RSH-CAM was 16% of the gap off on average, which passed our mark. It missed on 3d metals on a site, on interstitials, in Ge, on single acceptors, on interstitial hydrogen and on 3d metals. The tests of the method as it's run here weren't blind: the calculation, and our rules for which values count, were refined after results on those cases had been seen, though nothing was fitted to them. In earlier blind tests against measurement, all three passed our mark on hydrogen and missed it on single donors, and r²SCAN passed it on 3d metals and missed it on single acceptors. In the tallies, a charge of 0 or two equal charges count as too close to tell."], "members": [{"member": "Li", "r²SCAN+rVV10": 0.0, "HSE06": 0.0, "DD-RSH-CAM": 0.0}, {"member": "Be", "r²SCAN+rVV10": -1.0, "HSE06": -1.0, "DD-RSH-CAM": -1.0}, {"member": "B", "r²SCAN+rVV10": 0.0, "HSE06": 0.0, "DD-RSH-CAM": 0.0}, {"member": "C", "r²SCAN+rVV10": 0.0, "HSE06": 0.0, "DD-RSH-CAM": 0.0}, {"member": "Na", "r²SCAN+rVV10": 0.0, "HSE06": 0.0, "DD-RSH-CAM": 0.0}, {"member": "Mg", "r²SCAN+rVV10": -1.0, "HSE06": -1.0, "DD-RSH-CAM": -1.0}, {"member": "Al", "r²SCAN+rVV10": 0.0, "HSE06": 0.0, "DD-RSH-CAM": 0.0}, {"member": "Si", "r²SCAN+rVV10": 1.0, "HSE06": 1.0, "DD-RSH-CAM": 1.0}, {"member": "P", "r²SCAN+rVV10": 0.0, "HSE06": 0.0, "DD-RSH-CAM": 0.0}, {"member": "K", "r²SCAN+rVV10": 0.0, "HSE06": 0.0, "DD-RSH-CAM": 0.0}, {"member": "Ca", "r²SCAN+rVV10": -1.0, "HSE06": -1.0, "DD-RSH-CAM": -1.0}, {"member": "Sc", "r²SCAN+rVV10": 0.0}, {"member": "V", "r²SCAN+rVV10": 0.0, "HSE06": 0.0, "DD-RSH-CAM": -1.0}, {"member": "Cr", "r²SCAN+rVV10": 0.0, "HSE06": 0.0}, {"member": "Co", "r²SCAN+rVV10": -1.0, "HSE06": -1.0, "DD-RSH-CAM": -1.0}, {"member": "Ni", "r²SCAN+rVV10": -1.0, "HSE06": -1.0}, {"member": "Cu", "r²SCAN+rVV10": -1.0, "HSE06": -1.0, "DD-RSH-CAM": -1.0}, {"member": "Zn", "r²SCAN+rVV10": -1.0}, {"member": "Ga", "r²SCAN+rVV10": 0.0, "HSE06": 0.0, "DD-RSH-CAM": 0.0}, {"member": "Ge", "r²SCAN+rVV10": -1.0, "HSE06": -1.0, "DD-RSH-CAM": -1.0}, {"member": "Sr", "r²SCAN+rVV10": -1.0}, {"member": "Y", "r²SCAN+rVV10": 0.0}, {"member": "Nb", "r²SCAN+rVV10": 0.0, "HSE06": 0.0, "DD-RSH-CAM": 0.0}, {"member": "Mo", "r²SCAN+rVV10": 0.0, "HSE06": 0.0, "DD-RSH-CAM": 0.0}, {"member": "Rh", "r²SCAN+rVV10": 0.0, "HSE06": 0.0, "DD-RSH-CAM": 0.0}, {"member": "Pd", "r²SCAN+rVV10": 0.0, "HSE06": 0.0, "DD-RSH-CAM": -1.0}, {"member": "Ag", "r²SCAN+rVV10": 0.0, "HSE06": 0.0, "DD-RSH-CAM": 0.0}, {"member": "Cd", "r²SCAN+rVV10": -1.0, "HSE06": -1.0, "DD-RSH-CAM": -1.0}, {"member": "In", "r²SCAN+rVV10": 0.0, "HSE06": 0.0, "DD-RSH-CAM": 0.0}, {"member": "Sn", "r²SCAN+rVV10": -1.0, "HSE06": -1.0, "DD-RSH-CAM": -1.0}, {"member": "Sb", "r²SCAN+rVV10": 0.0, "HSE06": 0.0, "DD-RSH-CAM": 0.0}, {"member": "Ba", "r²SCAN+rVV10": -1.0, "HSE06": -1.0, "DD-RSH-CAM": -1.0}, {"member": "La", "r²SCAN+rVV10": 0.0}, {"member": "Gd", "note": "Its 4f electrons are held in the core.", "r²SCAN+rVV10": 0.0}, {"member": "Er", "note": "Its 4f electrons are held in the core.", "r²SCAN+rVV10": 0.0}, {"member": "Hf", "r²SCAN+rVV10": 1.0, "HSE06": 1.0, "DD-RSH-CAM": 1.0}, {"member": "W", "r²SCAN+rVV10": 0.0, "HSE06": 0.0, "DD-RSH-CAM": 0.0}, {"member": "Re", "r²SCAN+rVV10": 0.0, "HSE06": 0.0, "DD-RSH-CAM": 0.0}, {"member": "Ir", "r²SCAN+rVV10": 0.0, "HSE06": 0.0, "DD-RSH-CAM": 0.0}, {"member": "Pt", "r²SCAN+rVV10": 0.0, "HSE06": 0.0, "DD-RSH-CAM": 0.0}, {"member": "Au", "r²SCAN+rVV10": -1.0, "HSE06": -1.0, "DD-RSH-CAM": -1.0}, {"member": "Pb", "r²SCAN+rVV10": -1.0, "HSE06": -1.0, "DD-RSH-CAM": -1.0}, {"member": "Bi", "r²SCAN+rVV10": 0.0, "HSE06": 0.0, "DD-RSH-CAM": 0.0}], "agreement": {"all methods": {"on_each_member's_sign": {"agree": 14, "disagree": 0, "too_close_to_tell": 22}, "on_each_pair's_order": {"agree": 310, "disagree": 0, "too_close_to_tell": 320}}, "HSE06 against r²SCAN+rVV10": {"on_each_member's_sign": {"agree": 14, "disagree": 0, "too_close_to_tell": 22}, "on_each_pair's_order": {"agree": 332, "disagree": 0, "too_close_to_tell": 298}, "mean_difference": 0.0, "mean_absolute_difference_as_percent_of_the_mean_size": 0.0, "mean_absolute_difference_in_changes_between_members_as_percent_of_their_mean_size": 0.0}, "DD-RSH-CAM against r²SCAN+rVV10": {"on_each_member's_sign": {"agree": 13, "disagree": 0, "too_close_to_tell": 21}, "on_each_pair's_order": {"agree": 273, "disagree": 0, "too_close_to_tell": 288}, "mean_difference": -0.0588, "mean_absolute_difference_as_percent_of_the_mean_size": 15.4, "mean_absolute_difference_in_changes_between_members_as_percent_of_their_mean_size": 20.2}}}, {"quantity": "the distance from the guest to its nearest atom at that charge, in Å", "methods_and_checks": ["It is VASP's, in the first supercell, after a search in PBEsol, and wasn't checked against measurement. Each functional relaxes from the last one's structure, and stops once it's predicted to gain under 8 meV more (16 in r²SCAN, after its first step), so distances may be a few hundredths of an Å off its own minimum, or still the last one's."], "members": [{"member": "Li", "r²SCAN+rVV10": 2.62}, {"member": "Be", "r²SCAN+rVV10": 2.14}, {"member": "B", "r²SCAN+rVV10": 1.96}, {"member": "C", "r²SCAN+rVV10": 1.87}, {"member": "Na", "r²SCAN+rVV10": 2.99}, {"member": "Mg", "r²SCAN+rVV10": 2.53}, {"member": "Al", "r²SCAN+rVV10": 2.36}, {"member": "Si", "r²SCAN+rVV10": 2.26}, {"member": "P", "r²SCAN+rVV10": 2.29}, {"member": "K", "r²SCAN+rVV10": 3.12}, {"member": "Ca", "r²SCAN+rVV10": 2.86}, {"member": "Sc", "r²SCAN+rVV10": 2.61}, {"member": "V", "r²SCAN+rVV10": 2.37}, {"member": "Cr", "r²SCAN+rVV10": 2.41}, {"member": "Co", "r²SCAN+rVV10": 2.36}, {"member": "Ni", "r²SCAN+rVV10": 2.37}, {"member": "Cu", "r²SCAN+rVV10": 2.3}, {"member": "Zn", "r²SCAN+rVV10": 2.4}, {"member": "Ga", "r²SCAN+rVV10": 2.38}, {"member": "Ge", "r²SCAN+rVV10": 2.51}, {"member": "Sr", "r²SCAN+rVV10": 3.0}, {"member": "Y", "r²SCAN+rVV10": 2.76}, {"member": "Nb", "r²SCAN+rVV10": 2.48}, {"member": "Mo", "r²SCAN+rVV10": 2.47}, {"member": "Rh", "r²SCAN+rVV10": 2.39}, {"member": "Pd", "r²SCAN+rVV10": 2.48}, {"member": "Ag", "r²SCAN+rVV10": 2.63}, {"member": "Cd", "r²SCAN+rVV10": 2.61}, {"member": "In", "r²SCAN+rVV10": 2.56}, {"member": "Sn", "r²SCAN+rVV10": 2.69}, {"member": "Sb", "r²SCAN+rVV10": 2.58}, {"member": "Ba", "r²SCAN+rVV10": 3.11}, {"member": "La", "r²SCAN+rVV10": 2.94}, {"member": "Gd", "note": "Its 4f electrons are held in the core.", "r²SCAN+rVV10": 2.81}, {"member": "Er", "note": "Its 4f electrons are held in the core.", "r²SCAN+rVV10": 2.75}, {"member": "Hf", "r²SCAN+rVV10": 2.52}, {"member": "W", "r²SCAN+rVV10": 2.41}, {"member": "Re", "r²SCAN+rVV10": 2.31}, {"member": "Ir", "r²SCAN+rVV10": 2.46}, {"member": "Pt", "r²SCAN+rVV10": 2.46}, {"member": "Au", "r²SCAN+rVV10": 2.43}, {"member": "Pb", "r²SCAN+rVV10": 2.77}, {"member": "Bi", "r²SCAN+rVV10": 2.68}]}]}